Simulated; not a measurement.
{"formula": "NaBi(SeO4)2", "space_group": "C2/m", "property": "electric field gradients and quadrupole couplings", "method": {"name": "r²SCAN", "program": "dft", "known_error": "In our tests on 74 crystals, 83 quadrupole couplings of various elements lay typically 10% from the measured ones, and within 25% four times in five, though small ones can be far off."}, "notes": ["The gradients are for atoms at rest. Vzz is the tensor's principal value of largest size. A coupling is the size of eQVzz/h, for the isotope's tabulated quadrupole moment Q (Stone, IAEA, INDC(NDS)-0833, 2021, and for Bi arXiv:2503.19488). A site's number counts its element's sites in the structure's order. The gradients are calculated with harder PAW data than usual, which can change the gradients at elements other than Bi by about a tenth.", "Spin–orbit coupling is left out, which can move the gradients at and beside Bi. In our tests it moved some heavy elements' by next to nothing, and Bi's in Bi₂Se₃ by over half.", "The remaining notes are on the crystal's structure and ground state.", "With spin–orbit coupling a gap in r²SCAN is usually too narrow, so it needn't be nearer the real one than the gap without."], "values": {"sites": {"Na": {"Vzz_1e21_V_per_m2": -1.03, "asymmetry": 0.37, "isotope": "23Na", "quadrupole_coupling_size_MHz": 2.59, "highest_NQR_line_MHz": 1.32}, "Bi": {"Vzz_1e21_V_per_m2": 4.82, "asymmetry": 0.79, "Vzz_axis": "at 45° to its shortest bond (to O)", "isotope": "209Bi", "quadrupole_coupling_size_MHz": 49.2, "highest_NQR_line_MHz": 7.77}, "Se": {"Vzz_1e21_V_per_m2": -6.94, "asymmetry": 0.2}, "O1": {"Vzz_1e21_V_per_m2": 18.1, "asymmetry": 0.12, "isotope": "17O", "quadrupole_coupling_size_MHz": 11.2, "highest_NQR_line_MHz": 3.35}, "O2": {"Vzz_1e21_V_per_m2": 17.0, "asymmetry": 0.25, "isotope": "17O", "quadrupole_coupling_size_MHz": 10.5, "highest_NQR_line_MHz": 3.12}, "O3": {"Vzz_1e21_V_per_m2": 16.6, "asymmetry": 0.24, "isotope": "17O", "quadrupole_coupling_size_MHz": 10.3, "highest_NQR_line_MHz": 3.05}}}, "structure": {"cell": {"a": 8.613, "b": 5.729, "c": 7.567, "beta": 90.36}, "sites": [["Na", "2a", 0, 0, 0], ["Bi", "2c", 0, 0, 0.5], ["Se", "4i", 0.364, 0, 0.2518], ["O", "4i", 0.26, 0, 0.0754], ["O", "4i", 0.2669, 0, 0.4408], ["O", "8j", 0.0232, 0.2636, 0.7413]], "relaxed_in": "r²SCAN", "starting_structure": "a calculated one, made by putting other elements into a structure from the Materials Project or the Crystallography Open Database and relaxing it with the learned potential PET-OMat"}, "ground_state": {"method": "r²SCAN", "program": "dft", "energy_above_hull_meV_per_atom": 23, "magnetic_order": "none"}, "notes_on_the_results": {"notes": ["By Löwdin's projections, Bi's p orbital along the axis of Vzz holds 0.45 electrons, and the two across it 0.47 each on average. These counts move charge from anions to cations, so they compare only between sites with like neighbours, and to about 0.03 electron. In our tests an imbalance of under 0.2 electron followed the gradient poorly.", "The remaining notes are on the crystal's structure and ground state.", "The crystal lies 23 meV per atom above another structure of this formula, one from OQMD in space group I-4.", "Without spin–orbit coupling, a wide gap in r²SCAN of an oxide of Bi is typically within about 10% of the measured edge of absorption."]}, "run_times": {"this_property": ["r²SCAN single point with electric field gradients (12 atoms, 196 k-points, 800 eV cutoff): 51 s on 4 vCPUs (Intel Xeon).", "r²SCAN single point (12 atoms, 196 k-points): 29 s on 4 vCPUs (Intel Xeon).", "Together these used 5.3 vCPU-minutes."]}}